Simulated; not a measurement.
{"subject": "Diffusion of one W adatom on one layer of pseudomorphic Ta on W(110)", "series": ["Adatoms on one layer of pseudomorphic Ta on W(110), in which the adatom changes", "W adatoms on W(110), with a pseudomorphic cap beneath them, in which the cap changes"], "substrate": "The cell has Ta₁₆W₄₈ and one adatom, in 10.95 × 10.95 Å at 109°, and is 22.2 Å high. It was cut from the bcc crystal (a = 3.162 Å in r²SCAN+rVV10), with close-packed rows along x, and its lowest 32 atoms are held. The added element's arrangement is a chosen model, begun on the sites that continue the metal's own stacking, and wasn't compared with others, such as mixed, clustered or misfitted ones. The clean slab was relaxed in each semilocal method, also from one random shake, which found nothing lower by over 0.02 eV. No other reconstruction was tried, whatever the real face does.", "method": {"r²SCAN+rVV10": "Plane-wave PAW in the DFT code, with a cutoff of 450 eV (the middle of a smooth one), 3 × 3 k-points centred on Γ, Gaussian smearing of 0.15 eV extrapolated to zero, and a dipole correction. Sites and saddles were run without spin, unless a test of each found a lower magnetic state. Each site and saddle is converged to 0.03 eV/Å on DFT's own forces, and each saddle's DFT curvature along its path is negative or nearly zero, unless a doubt says otherwise. Forces had an SCF tolerance of 1e-6 eV an atom, which is looser than the default. Each energy had the default, and the program's search for lower electronic states.", "PBEsol": "Converged in the same way at its own lattice constant (-0.2%), with a cutoff of 420 eV. Its points began at r²SCAN+rVV10's, and it had no search of its own for other sites or paths.", "RPBE": "Converged in the same way at its own lattice constant (+1.1%), with a cutoff of 420 eV. Its points began at r²SCAN+rVV10's, and it had no search of its own for other sites or paths.", "search": "The learned potential PET-MAD-S v1.6.0 and then PET-OMAD-S v1.0.0, corrected to this case's 9 r²SCAN+rVV10 points, proposed the structures. From 6 unlike places it found 1 site and traced 2 paths between sites, and 2 exchanges with one surface atom, of which DFT followed the lowest if it came within about 0.6 eV of the hops. Every energy here is DFT's, but which sites a saddle joins, and the stability of each point in other directions, rest on that corrected potential. An exchange that DFT didn't follow can still end far below the adatom's lowest site.", "left_out": "The energies have no zero-point or thermal part, and no spin–orbit coupling. The cell is neutral, and the surface has no defects but those named."}, "known_errors": ["No measurement on a strained, capped, alloyed or partly covered metal was compared. Against 87 measured barriers on flat faces, mostly of metals, r²SCAN+rVV10's median error is 26% (0.08 eV), more often too high than too low, which misses our mark of 20%. Between cases that share an adatom or a substrate and differ by over 0.1 eV, it has the right order in 169 of 186 pairs, with a mean error of 47% of the mean difference. The measurements have errors too, and those of different laboratories sometimes differ severalfold. On the 67 that all three have, the median errors are 25% in r²SCAN+rVV10, 26% in PBEsol and 19% in RPBE.", "Against 26 measured adsorption energies of metal atoms, nearly all on metals, r²SCAN+rVV10's median error is 26% (0.53 eV; always guessing the measured median gives 15%), and it binds too strongly in 21. That misses our mark of 10%.", "A harder search from other starts, begun on another potential, was made for 24 random cases of this sort. It changed none of 31 barriers by over 0.03 eV, and 2 more had a value in only one of the searches. Rearranged structures are only met by chance, and it met one over 0.1 eV below the usual search's lowest in 1 of those cases. In one its lowest site was 1.6 eV (20%) higher.", "In 15 random cases on flat metals, two more layers with a finer k-mesh and more vacuum changed barriers by a mean of 0.01 eV (2% of their mean size) and at most 0.03 eV, and adsorption energies by a mean of 0.04 eV (1% or less of their mean size) and at most 0.14 eV. In 1 case the larger cell gave no barrier. In one more the two cells' lowest sites were unlike structures, 2.8 eV apart.", "In 11 random cases on flat metals, a wider cell changed barriers by a mean of 0.01 eV (3% of their mean size) and at most 0.07 eV, and adsorption energies by a mean of 0.04 eV (1% of their mean size) and at most 0.11 eV. In one more the two cells' lowest sites were unlike structures, 1.1 eV apart."], "meanings": "An adsorption energy is from the clean slab and the free atom, and is negative where the atom binds. A barrier for hopping is the highest saddle on the lowest route that was found from the adatom's lowest site to a copy of it, less that site's energy. A structure counts as rearranged, and not as a site, if an atom of the slab has left its place, or if the adatom lies over 2 Å below where it would touch the slab from above (by covalent radii).", "energies_eV": {"barrier for hopping, in the easiest direction": {"r²SCAN+rVV10": 0.606, "PBEsol": 0.643, "RPBE": 0.618}, "adsorption energy": {"r²SCAN+rVV10": -5.81, "PBEsol": -6.634, "RPBE": -5.472}}, "agreement_between_methods": ["The barrier for hopping spans 0.037 eV among these 3 methods, or 6% of their mean size.", "The adsorption energy spans 1.162 eV among these 3 methods, or 19% of their mean size.", "They agree on the sign of each energy that more than one of them gives."], "rates_per_second": {"about": "At 25, 100, 250 and 400 °C, for crossing one copy of that saddle from the site that its barrier counts from, by transition-state theory with no tunnelling or recrossing. Every method takes r²SCAN+rVV10's prefactors, which treat the adatom alone, on a held slab, as a quantum harmonic oscillator. The prefactors haven't been checked against measurements, and an error of 0.1 eV in a barrier changes a rate 49-fold at 25 °C and 5.6-fold at 400 °C.", "hopping, in the easiest direction": {"prefactor": "1.8e12, 1.8e12, 1.8e12, 1.8e12 (from vibrations of 1.6, 3.2 and 5.2 THz at the site, and 2.9 and 4.8 THz across the saddle)", "r²SCAN+rVV10": "1.0e2, 1.2e4, 2.7e6, 5.3e7", "PBEsol": "2.5e1, 3.8e3, 1.2e6, 2.8e7", "RPBE": "6.6e1, 8.2e3, 2.0e6, 4.3e7", "fastest_over_slowest": "4.2, 3.2, 2.3, 1.9"}}, "routes_in_r²SCAN+rVV10": {"barrier for hopping, in the easiest direction": "Routes of this height span the whole plane. On the corrected potential one of them has 1 move, of 2.7 Å, and advances by (2.7, 0.0) Å."}, "sites_and_saddles_in_r²SCAN+rVV10": {"lowest site": {"place": "a long bridge (the lattice's own site)", "nearest_neighbours_A": "2 Ta at 2.51, 2 Ta at 2.81", "height_over_the_clean_slab's_outermost_atom_A": 1.87, "most_displaced_atom_of_the_slab": "Ta, by 0.13 Å", "adatom's_Bader_charge_e": -0.61, "adatom's_Hirshfeld_moment_muB": 0.0, "change_in_the_work_function_eV": -0.41, "atoms_around_the_adatom_A": "W 0.00 0.00 0.00; Ta 0.94 1.33 -1.91; Ta -0.94 -1.33 -1.91; Ta -1.80 1.27 -1.74; Ta 1.80 -1.27 -1.74; W 0.00 0.00 -4.15"}, "saddle of the hop": {"energy_over_the_lowest_site_eV": 0.606, "place": "a short bridge", "nearest_neighbours_A": "2 Ta at 2.46", "height_over_the_clean_slab's_outermost_atom_A": 1.93, "most_displaced_atom_of_the_slab": "Ta, by 0.14 Å", "adatom's_Bader_charge_e": -0.54, "adatom's_Hirshfeld_moment_muB": 0.54, "cell's_moment_muB": 0.4, "change_in_the_work_function_eV": -0.41, "adatom's_rough_share_of_the_motion_along_the_path": 0.96, "atoms_around_the_adatom_A": "W 0.00 0.00 0.00; Ta -0.47 1.36 -1.99; Ta 0.47 -1.37 -1.99; Ta -2.22 -1.23 -1.83; Ta 2.22 1.22 -1.83; Ta -3.21 1.31 -1.89; Ta 3.22 -1.31 -1.89"}}, "clean_surface": {"work_function_eV": {"r²SCAN+rVV10": 4.97, "PBEsol": 4.85, "RPBE": 4.64}, "top_layer's_d_band_centre_from_the_Fermi_level_eV": {"r²SCAN+rVV10": {"Ta": 1.08}}}, "free_atom": {"moment_muB": {"r²SCAN+rVV10": 6.0, "PBEsol": 6.0, "RPBE": 6.0}, "note": "Each is that method's lowest state, while the real atom has 4 unpaired electrons (by ASE's table)."}, "run_times": ["r²SCAN+rVV10 relaxation of a bulk metal in the DFT code (1 atoms): 9 s on 8 vCPUs (AMD EPYC).", "r²SCAN+rVV10 relaxation of a clean slab (64 atoms): 888 s on 16 vCPUs (AMD EPYC).", "search for sites and paths on the learned potential PET-MAD-S v1.6.0 (65 atoms): 147 s on 8 vCPUs (AMD EPYC).", "r²SCAN+rVV10 single points that steer the search in the DFT code, 3 runs (65 atoms): 49 to 495 s each on 16 vCPUs (AMD EPYC, Intel Xeon).", "search for sites and paths on the learned potential PET-OMAD-S v1.0.0, corrected to the DFT points so far, 3 runs (65 atoms): 51 to 227 s each on 8 vCPUs (AMD EPYC, Intel Xeon).", "r²SCAN+rVV10 points that settle a minimum, and its search for lower states, in the DFT code (65 atoms): 1,070 s on 16 vCPUs (Intel Xeon).", "r²SCAN+rVV10 points that settle a saddle, and its search for lower states, in the DFT code (65 atoms): 1,501 s on 16 vCPUs (Intel Xeon).", "r²SCAN+rVV10 single point of a clean slab, with the search for lower states, in the DFT code (64 atoms): 965 s on 16 vCPUs (AMD EPYC).", "r²SCAN+rVV10 states of a free atom in the DFT code (1 atoms): 31 s on 8 vCPUs (AMD EPYC).", "r²SCAN+rVV10 single points for the adatom's vibrations in the DFT code, 2 runs (65 atoms): 328 to 1,551 s each on 16 vCPUs (Intel Xeon 6975P-C).", "PBEsol relaxation of a bulk metal in the DFT code (1 atoms): 8 s on 8 vCPUs (AMD EPYC).", "PBEsol relaxation of a clean slab, 2 runs (64 atoms): 21 to 230 s each on 16 vCPUs (AMD EPYC).", "PBEsol single point of a clean slab, with the search for lower states, in the DFT code (64 atoms): 227 s on 16 vCPUs (AMD EPYC).", "PBEsol states of a free atom in the DFT code (1 atoms): 13 s on 8 vCPUs (AMD EPYC).", "PBEsol points that settle a minimum, and its search for lower states, in the DFT code (65 atoms): 343 s on 16 vCPUs (AMD EPYC).", "PBEsol points that settle a saddle, and its search for lower states, in the DFT code (65 atoms): 344 s on 16 vCPUs (AMD EPYC).", "RPBE relaxation of a bulk metal in the DFT code (1 atoms): 7 s on 8 vCPUs (AMD EPYC).", "RPBE relaxation of a clean slab, 2 runs (64 atoms): 22 to 255 s each on 16 vCPUs (AMD EPYC).", "RPBE single point of a clean slab, with the search for lower states, in the DFT code (64 atoms): 260 s on 16 vCPUs (AMD EPYC).", "RPBE states of a free atom in the DFT code (1 atoms): 13 s on 8 vCPUs (AMD EPYC).", "RPBE points that settle a minimum, and its search for lower states, in the DFT code (65 atoms): 463 s on 16 vCPUs (Intel Xeon).", "RPBE points that settle a saddle, and its search for lower states, in the DFT code (65 atoms): 494 s on 16 vCPUs (Intel Xeon)."]}